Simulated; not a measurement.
{"title": "On β-ZrF₄(100), one Zr atom takes 2 CO", "sort": "ligand addition", "process": "A model of a step in thermal atomic layer etching. Materials and reagents are varied systematically, so this pair needn't be a known or workable etch.", "surface": "β-ZrF₄(100). The reacting atom is one of the top Zr atoms, chosen for its low coordination. It starts with 6 F as neighbours, of which 1 F is terminal.", "notation": "Each energy is that of its equation's right side less the left, so it's negative where energy is released. What isn't in square brackets is a gas.", "series": [{"series": "On fluorides and fluorinated surfaces, a metal atom takes 2 CO", "what_changes": "the surface", "here": "β-ZrF₄(100)"}, {"series": "On surfaces of ZrF₄, a metal atom takes 2 CO", "what_changes": "the face or the site", "here": "β-ZrF₄(100)"}, {"series": "On β-ZrF₄(100), one Zr atom takes 2 of a neutral base", "what_changes": "the ligand", "here": "CO"}, {"series": "On β-ZrF₄(100), one Zr atom takes one CO after another", "what_changes": "their number", "here": 2}], "method": {"slab": "The slab was cut from the crystal, at r²SCAN+rVV10's lattice, as a stoichiometric and nonpolar one whose ending the learned potential PET-MAD chose. Both its sides were relaxed in r²SCAN+rVV10 before its lowest atoms were held. For this record DFT relaxed all but the 54 held atoms of the slab's 160 (Zr₃₂F₁₂₈), in a periodic cell of 12.59 by 12.59 Å at 75° (1.54 nm²) that is 32.5 Å high.", "dft": "Plane-wave PAW DFT in our DFT code, with a cutoff of 570 eV (around which the plane waves fade out), the Γ point alone, Gaussian smearing of 0.02 eV and a dipole correction. Each gas is one molecule in a box, at the same cutoff. Structures were converged on r²SCAN+rVV10's own forces, to 0.03 eV/Å unless a doubt says otherwise, by our optimiser, in which a learned potential only chooses the next point. Each energy is then a single point with a search for lower electronic states, magnetic ones included. The values in HSE06-D3(BJ), rev-vdW-DF2, RPBE and ωB97M-V are such single points on r²SCAN+rVV10's structures, and not those methods' own minima or saddles. RPBE has no dispersion term, so can put a state that dispersion binds, as it does a large adsorbed molecule, far too high.", "search": "Each changed surface was searched with the potential PET-MAD-S 1.6, learned from r²SCAN without spin, with D3(BJ) added, in 144 to 480 relaxations from random starts, short hot dynamics, ligands placed anew and hops of anions. Only forms in which every ligand is whole and bonded to the reacting atom, and no other metal atom has moved by over 1.6 Å, were counted. Those counts include a deeper search, from new starts and with more moves of anions, for the surface with 2 CO on its Zr atom and the surface without its Zr atom and 4 F. The vacancy was also searched without the limit on moves, which gained 0.1 eV at most. Molecules' shapes and spins were searched with the learned potential OrbMol-v2. DFT relaxed the lowest one or few of each, and its own lowest is given. A lower form may exist.", "crystal": "The bulk crystal is ZrF₄ in the space group C2/c, relaxed in r²SCAN+rVV10, with a 3×3×4 mesh of k-points."}, "known_errors": ["This sort of step hasn't been checked against measurements on surfaces.", "A search with twice the effort and another seed led DFT to a form of one of the changed surfaces over 0.1 eV lower in 11 of 46 repeated cases (by up to 1.33 eV). Those repeats were made without any deeper search. On halides, slabs with 1.5 to 2.1 times the atoms changed 12 cases' energies by 0.076 eV on average (2.1% of their mean size), and by at most 0.22. VASP, on the same structures and where it found the same total moments, changed 26 cases' energies by 0.035 eV on average (1.3% of their mean size), and by at most 0.18. A finer k-mesh changed 24 cases' energies by 0.007 eV on average (0.2% of their mean size), and by at most 0.08.", "With two or more ligands on the atom, one search alone can miss a far lower form. ", "Molecules and crystals passed our check of the changes between like cases, against measured or tabulated enthalpies, which include the vibrations that these energies lack. r²SCAN+rVV10's mean errors, with their shares of the enthalpies' mean size, were 0.17 eV (5%) for 19 sublimations of halides, 0.10 eV (9%) for 13 gaseous dimers and adducts, 0.31 eV (33%) for 9 gas reactions that each exchange two to four F for Cl (half of it from InF₃ alone) and 0.33 eV (35%) for 4 reactions that form gaseous acetylacetonates. In the first two groups its values mostly lie above the enthalpies. On r²SCAN+rVV10's structures the four shares were 4, 8, 50 and 52% in HSE06-D3(BJ); 11, 10, 39 and 46% in rev-vdW-DF2; 43, 42, 41 and 53% in RPBE; 4, 5, 35 and 24% in ωB97M-V.", "Energies are electronic ones, extrapolated to no smearing, with no zero-point, thermal or entropy terms and no spin–orbit coupling. They hold for this slab and coverage, and the slab's size wasn't varied for this case.", "These are differences between minima. No barrier was calculated, nor any decomposition of the ligands, and each gas is the one written molecule, though some would condense or form larger ones."], "values": [{"quantity": "energy to take up the last ligand", "definition": "[the surface with 1 CO on its Zr atom] + CO → [the surface with 2 CO on its Zr atom]", "eV": {"r²SCAN+rVV10": -0.39, "HSE06-D3(BJ)": -0.24, "rev-vdW-DF2": -0.24, "RPBE": 0.36, "ωB97M-V": -0.31}, "agreement": "The 4 methods with dispersion agree on the sign, and span 0.15 eV, or 38% of r²SCAN+rVV10's value. RPBE, without dispersion, has the opposite sign to r²SCAN+rVV10."}, {"quantity": "energy for the atom to leave with its ligands", "definition": "[the surface with 2 CO on its Zr atom] → [the surface without its Zr atom and 4 F] + ZrF₄(CO)₂", "eV": {"r²SCAN+rVV10": 3.71, "HSE06-D3(BJ)": 3.22, "rev-vdW-DF2": 2.68, "RPBE": 0.01, "ωB97M-V": 3.7}, "agreement": "The 4 methods with dispersion agree on the sign, and span 1.03 eV, or 28% of r²SCAN+rVV10's value."}, {"quantity": "energy for the atom to leave as its plain halide", "definition": "[the starting surface] → [the surface without its Zr atom and 4 F] + ZrF₄", "eV": {"r²SCAN+rVV10": 3.45, "HSE06-D3(BJ)": 3.1, "rev-vdW-DF2": 2.56, "RPBE": 0.65, "ωB97M-V": 3.49}, "agreement": "The 4 methods with dispersion agree on the sign, and span 0.93 eV, or 27% of r²SCAN+rVV10's value. RPBE, without dispersion, has the same sign as r²SCAN+rVV10."}, {"quantity": "energy of the whole removal from this site", "definition": "[the starting surface] + 2 CO → [the surface without its Zr atom and 4 F] + ZrF₄(CO)₂", "eV": {"r²SCAN+rVV10": 2.83, "HSE06-D3(BJ)": 2.57, "rev-vdW-DF2": 2.08, "RPBE": 0.51, "ωB97M-V": 2.95}, "agreement": "The 4 methods with dispersion agree on the sign, and span 0.87 eV, or 31% of r²SCAN+rVV10's value. RPBE, without dispersion, has the same sign as r²SCAN+rVV10."}, {"quantity": "energy of the whole removal from the bulk crystal", "definition": "[one Zr atom's share of the bulk crystal] + 2 CO → ZrF₄(CO)₂", "eV": {"r²SCAN+rVV10": 1.97, "HSE06-D3(BJ)": 1.76, "rev-vdW-DF2": 1.41, "RPBE": 0.24, "ωB97M-V": 2.08}, "agreement": "The 4 methods with dispersion agree on the sign, and span 0.67 eV, or 34% of r²SCAN+rVV10's value. RPBE, without dispersion, has the same sign as r²SCAN+rVV10."}], "states": {"about": "All of these are r²SCAN+rVV10's, unless a key names another method. An atom's number is its place in the cell, and a bonded neighbour is any atom within about 1.3 times the sum of the covalent radii. A slab's gap and edges are those of the whole thin slab at its k-points, surface states and underside included, so they aren't the material's own. Where a molecule has no bound empty level, its LUMO is a state of its box. The dipole is the whole cell's, and is positive where its positive end is on top. Numbers differ from state to state. Positions are those of the reacting atom, its ligands and their bonded neighbours, or of the atoms around a vacancy, with the vacuum along +z.", "each": [{"state": "the starting surface", "formula": "Zr₃₂F₁₂₈", "bonded_neighbours_Å": {"Zr25": "F143 1.87, F133 2.02, F110 2.03, F119 2.04, F124 2.05, F116 2.12"}, "bonds_that_tie_it_to_the_surface_Å": {"Zr25": [2.02, 2.03, 2.04, 2.05, 2.12]}, "bader_charges_e": {"Zr25": 2.88}, "gap_eV": {"r²SCAN+rVV10": 5.56, "HSE06-D3(BJ)": 7.06}, "band_edges_from_the_vacuum_eV": {"r²SCAN+rVV10": {"highest_filled": -10.82, "lowest_empty": -5.26}, "HSE06-D3(BJ)": {"highest_filled": -11.98, "lowest_empty": -4.92}}, "dipole_e_Å": 0.01, "positions_Å": "Zr25 15.18 11.83 17.91; F110 17.09 11.22 18.23; F116 15.98 12.85 16.23; F119 13.26 11.81 17.20; F124 15.23 10.32 16.52; F133 14.82 13.74 18.44; F143 14.66 11.03 19.52"}, {"state": "the surface with 1 CO on its Zr atom", "formula": "Zr₃₂COF₁₂₈", "other_starts_relaxed_by_dft_lie_higher_by_eV": [0.0], "bonded_neighbours_Å": {"Zr25": "F124 1.88, F133 2.05, F119 2.05, F110 2.07, F143 2.08, F116 2.09, C161 2.61"}, "bonds_that_tie_it_to_the_surface_Å": {"Zr25": [2.05, 2.05, 2.07, 2.08, 2.09]}, "ligands'_bonds_to_metal_atoms_Å": ["CO: C161–Zr25 2.61"], "rise_from_its_starting_place_Å": 0.01, "bader_charges_e": {"Zr25": 2.87, "C161": 1.19, "sum over the ligands": 0.06}, "gap_eV": {"r²SCAN+rVV10": 5.52, "HSE06-D3(BJ)": 7.03}, "dipole_e_Å": 0.17}, {"state": "the surface with 2 CO on its Zr atom", "formula": "Zr₃₂C₂O₂F₁₂₈", "other_starts_relaxed_by_dft_lie_higher_by_eV": [0.36, 0.36], "bonded_neighbours_Å": {"Zr25": "F124 1.91, F119 2.06, F110 2.06, F133 2.08, F116 2.09, F143 2.15, C163 2.59, C161 2.64"}, "bonds_that_tie_it_to_the_surface_Å": {"Zr25": [2.06, 2.06, 2.08, 2.09, 2.15]}, "ligands'_bonds_to_metal_atoms_Å": ["CO: C161–Zr25 2.64", "CO: C163–Zr25 2.59"], "rise_from_its_starting_place_Å": 0.06, "bader_charges_e": {"Zr25": 2.87, "C161": 1.19, "C163": 1.2, "sum over the ligands": 0.11}, "gap_eV": {"r²SCAN+rVV10": 5.46, "HSE06-D3(BJ)": 6.85}, "band_edges_from_the_vacuum_eV": {"r²SCAN+rVV10": {"highest_filled": -10.51, "lowest_empty": -5.06}, "HSE06-D3(BJ)": {"highest_filled": -11.57, "lowest_empty": -4.72}}, "dipole_e_Å": 0.19, "positions_Å": "Zr25 15.19 11.89 17.97; F110 17.04 11.03 18.26; F116 15.98 12.87 16.30; F119 13.26 11.54 17.36; F124 14.96 11.98 19.86; F133 14.23 13.73 18.05; F143 15.29 10.41 16.42; C161 16.84 13.72 18.95; O162 17.45 14.48 19.49; C163 14.63 9.59 19.02; O164 14.37 8.70 19.66"}, {"state": "CO", "formula": "CO", "bader_charges_e": {"C1": 1.21}}, {"state": "the surface without its Zr atom and 4 F", "formula": "Zr₃₁F₁₂₄", "other_starts_relaxed_by_dft_lie_higher_by_eV": [0.0, 0.06, 0.11, 0.2], "bonded_neighbours_Å": {"F121": "Zr27 1.91", "F129": "Zr24 1.89", "F109": "Zr21 1.89", "Zr24": "F139 1.89, F129 1.89, F114 2.02, F115 2.12, F140 2.15, F120 2.17", "Zr21": "F109 1.89, F137 1.89, F138 2.05, F110 2.08, F112 2.13, F124 2.15", "Zr23": "F144 1.86, F111 2.04, F113 2.07, F116 2.07, F132 2.08, F123 2.09", "Zr26": "F89 2.03, F69 2.04, F120 2.05, F91 2.05, F67 2.09, F131 2.10, F128 2.11", "F116": "Zr23 2.07, Zr7 2.21"}, "gap_eV": {"r²SCAN+rVV10": 5.34, "HSE06-D3(BJ)": 6.87}, "dipole_e_Å": -0.05, "positions_Å": "Zr21 18.72 9.60 18.00; Zr23 11.12 11.19 16.97; Zr24 13.94 15.61 17.89; Zr26 16.74 14.57 15.05; F109 17.22 10.01 19.06; F116 12.07 10.85 15.17; F121 15.20 10.43 16.27; F129 13.27 13.93 18.42"}, {"state": "ZrF₄(CO)₂", "formula": "ZrC₂O₂F₄", "bonded_neighbours_Å": {"Zr1": "F4 1.91, F2 1.91, F5 1.92, F3 1.92, C8 2.72, C6 2.72"}, "bader_charges_e": {"Zr1": 2.75, "F2": -0.7, "F3": -0.71, "F4": -0.7, "F5": -0.71, "C6": 1.2, "C8": 1.2}, "homo_lumo_gap_eV": {"r²SCAN+rVV10": 6.58, "HSE06-D3(BJ)": 8.1}, "positions_Å": "Zr1 7.55 9.55 7.51; F2 6.56 8.16 6.66; F3 6.70 9.93 9.19; F4 7.16 11.00 6.32; F5 9.42 9.13 7.31; C6 8.89 11.68 8.54; O7 9.42 12.59 8.93; C8 7.97 7.35 9.05; O9 8.11 6.42 9.65"}, {"state": "ZrF₄", "formula": "ZrF₄", "bonded_neighbours_Å": {"Zr1": "F5 1.90, F3 1.90, F2 1.90, F4 1.90"}, "bader_charges_e": {"Zr1": 2.75, "F5": -0.69}}]}, "run_times": ["r²SCAN+rVV10 relaxation in our DFT code, with the learned potential PET-MAD choosing the steps, 16 runs (155 to 164 atoms): 52 to 308 s each on 16 vCPUs (AMD EPYC, Intel Xeon).", "r²SCAN+rVV10 single point in our DFT code, with a search for lower electronic states, 16 runs (155 to 164 atoms): 105 to 234 s each on 16 vCPUs (AMD EPYC).", "search for low forms with the learned potential PET-MAD and D3(BJ), 5 runs (155 to 164 atoms): 1,810 to 3,396 s each on 16 vCPUs (AMD EPYC, Intel Xeon).", "search for low forms with the learned potential PET-MAD and D3(BJ), 3 runs (155 to 160 atoms): 2,904 to 3,748 s each on 32 vCPUs (AMD EPYC).", "rev-vdW-DF2 single point in our DFT code, with a search for lower electronic states, 5 runs (155 to 164 atoms): 51 to 157 s each on 16 vCPUs (AMD EPYC, Intel Xeon).", "RPBE single point in our DFT code, with a search for lower electronic states, 5 runs (155 to 164 atoms): 42 to 131 s each on 16 vCPUs (AMD EPYC).", "HSE06-D3(BJ) single point in our DFT code, with a search for lower electronic states, 3 runs (155 to 162 atoms): 21 to 24 s each on one H200.", "ωB97M-V single point in our DFT code, with a search for lower electronic states, 2 runs (160 to 162 atoms): 59 to 74 s each on one H200.", "HSE06-D3(BJ) single point in our DFT code, with a search for lower electronic states (164 atoms): 1,550 s on 16 vCPUs (Intel Xeon).", "ωB97M-V single point in our DFT code, with a search for lower electronic states (164 atoms): 6,246 s on 16 vCPUs (Intel Xeon).", "search for a molecule's low forms with the learned potential OrbMol-v2, 3 runs (3 to 9 atoms): 7 to 18 s each on 8 vCPUs (AMD EPYC, Intel Xeon).", "r²SCAN+rVV10 relaxation of a molecule in our DFT code, with the learned potential OrbMol-v2 choosing the steps, 3 runs (2 to 9 atoms): 11 to 41 s each on 16 vCPUs (AMD EPYC).", "r²SCAN+rVV10 single point of a molecule in our DFT code, with a search for lower electronic states, 3 runs (2 to 9 atoms): 36 to 65 s each on 8 vCPUs (AMD EPYC).", "rev-vdW-DF2 single point of a molecule in our DFT code, with a search for lower electronic states, 3 runs (2 to 9 atoms): 18 to 64 s each on 8 vCPUs (AMD EPYC, Intel Xeon).", "RPBE single point of a molecule in our DFT code, with a search for lower electronic states, 3 runs (2 to 9 atoms): 11 to 32 s each on 8 vCPUs (AMD EPYC).", "HSE06-D3(BJ) single point of a molecule in our DFT code, with a search for lower electronic states (2 atoms): 18 s on 8 vCPUs (AMD EPYC).", "ωB97M-V single point of a molecule in our DFT code, with a search for lower electronic states (2 atoms): 92 s on 8 vCPUs (AMD EPYC).", "HSE06-D3(BJ) single point in our DFT code, with a search for lower electronic states (155 atoms): 22 s on one H100.", "ωB97M-V single point in our DFT code, with a search for lower electronic states, 2 runs (155 atoms): 62 to 63 s each on one H100.", "HSE06-D3(BJ) single point of a molecule in our DFT code, with a search for lower electronic states, 2 runs (5 to 9 atoms): 12 to 15 s each on one H200.", "ωB97M-V single point of a molecule in our DFT code, with a search for lower electronic states, 2 runs (5 to 9 atoms): 14 s each on one H200.", "r²SCAN+rVV10 single point of the bulk crystal in our DFT code, with a search for lower electronic states (30 atoms): 18 s on 16 vCPUs (AMD EPYC).", "rev-vdW-DF2 single point of the bulk crystal in our DFT code, with a search for lower electronic states (30 atoms): 11 s on 16 vCPUs (AMD EPYC).", "RPBE single point of the bulk crystal in our DFT code, with a search for lower electronic states (30 atoms): 10 s on 16 vCPUs (AMD EPYC).", "HSE06-D3(BJ) single point of the bulk crystal in our DFT code, with a search for lower electronic states (30 atoms): 23 s on one H200.", "ωB97M-V single point of the bulk crystal in our DFT code, with a search for lower electronic states (30 atoms): 36 s on one H200."]}